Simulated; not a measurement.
{"formula": "Sr3CoRuO6", "space_group": "C2/c", "property": "electric field gradients and quadrupole couplings", "method": {"name": "r²SCAN+U (U = 2.3 eV on Co)", "program": "dft", "known_error": "In our tests on 74 crystals, none a known magnet or with a U, 83 quadrupole couplings lay typically 10% from the measured ones, but small ones can be far off, and in four salts with nearly degenerate d orbitals Fe's Mössbauer splittings were mostly 1.6 to 3 times too large."}, "notes": ["The gradients are for atoms at rest. Vzz is the tensor's principal value of largest size. A coupling is the size of eQVzz/h, for the isotope's tabulated quadrupole moment Q (Stone, IAEA, INDC(NDS)-0833, 2021). A site's number counts its element's sites in the structure's order.", "The remaining notes are on the crystal's structure and ground state.", "r²SCAN+U can choose the wrong magnetic order, or give one to a crystal that really has none.", "With a U, an order of the d orbitals can distort a crystal far more than it really does."], "caution": "Some of these results are doubtful; see the notes after them.", "values": {"sites": {"Sr1": {"Vzz_1e21_V_per_m2": 4.31, "asymmetry": 0.3, "isotope": "87Sr", "quadrupole_coupling_size_MHz": 31.8, "highest_NQR_line_MHz": 5.26}, "Sr2": {"Vzz_1e21_V_per_m2": 4.18, "asymmetry": 0.64, "isotope": "87Sr", "quadrupole_coupling_size_MHz": 30.8, "highest_NQR_line_MHz": 4.96}, "Co": {"Vzz_1e21_V_per_m2": -5.56, "asymmetry": 0.78, "Vzz_axis": "at 44° to its shortest bond (to O)", "isotope": "59Co", "quadrupole_coupling_size_MHz": 56.5, "highest_NQR_line_MHz": 11.3}, "Ru": {"Vzz_1e21_V_per_m2": 12.1, "asymmetry": 0.18, "isotope": "101Ru", "quadrupole_coupling_size_MHz": 134, "highest_NQR_line_MHz": 40.1}, "O1": {"Vzz_1e21_V_per_m2": 3.63, "asymmetry": 0.46, "isotope": "17O", "quadrupole_coupling_size_MHz": 2.25, "highest_NQR_line_MHz": 0.649}, "O2": {"Vzz_1e21_V_per_m2": 4.58, "asymmetry": 0.99, "isotope": "17O", "quadrupole_coupling_size_MHz": 2.84, "highest_NQR_line_MHz": 0.752}, "O3": {"Vzz_1e21_V_per_m2": -5.0, "asymmetry": 0.94, "isotope": "17O", "quadrupole_coupling_size_MHz": 3.09, "highest_NQR_line_MHz": 0.826}}}, "structure": {"cell": {"a": 9.116, "b": 9.638, "c": 6.794, "beta": 92.68}, "sites": [["Sr", "4e", 0, 0.1148, 0.25], ["Sr", "8f", 0.1832, 0.4323, 0.3897], ["Co", "4e", 0, 0.7637, 0.25], ["Ru", "4c", 0.25, 0.25, 0], ["O", "8f", 0.0695, 0.3484, 0.0544], ["O", "8f", 0.1224, 0.0868, 0.9082], ["O", "8f", 0.2145, 0.3141, 0.7142]], "relaxed_in": "r²SCAN+U (U = 2.3 eV on Co)", "starting_structure": "a calculated one from the Materials Project"}, "ground_state": {"method": "r²SCAN+U", "program": "dft", "energy_above_hull_meV_per_atom": 0, "magnetic_order": "antiferromagnetic"}, "notes_on_the_results": {"notes": ["By Löwdin's projections, Co's d orbitals hold 7.24 electrons, and dxy + dx²−y² − (dxz + dyz)/2 − dz² is −0.09, with z along the axis of Vzz. These counts move charge from anions to cations, so they compare only between sites with like neighbours, and to about 0.03 electron. A positive imbalance makes Vzz more positive, but uneven p orbitals, which aren't counted, often outweigh it.", "The gradients are those of the magnetic state, whose order, uneven filling of the orbitals or slight distortion can give a site a gradient or an asymmetry that the structure's symmetry forbids. Where it makes a site's atoms differ, the largest is given. Vzz runs from −4.57 to +4.58 at O2. An NQR line leaves out the hyperfine field of that order, which would split it.", "Where the asymmetry is near 1, Vzz's sign and axis say little.", "The remaining notes are on the crystal's structure and ground state.", "The crystal's relaxation began in space group R-3c with 22 atoms in the primitive cell, and didn't keep that symmetry.", "The electrons with a U may settle in several states, and this is the lowest that a search found in this cell.", "The crystal has moments on Ru, which has no U, and in our tests on such compounds the gap in r²SCAN+U was typically a third of HSE06's.", "The ground state leaves out spin–orbit coupling, which is strong on Ru, and can change or remove the moments, and with them the order and any gap."]}, "run_times": {"this_property": ["r²SCAN+U single point with electric field gradients (44 atoms, 64 k-points, spin-polarised): 71 s on 16 vCPUs (AMD EPYC).", "r²SCAN+U single point (44 atoms, 64 k-points, spin-polarised): 1.7 min on 16 vCPUs (AMD EPYC).", "Together these used 46 vCPU-minutes."]}}